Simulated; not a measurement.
{"capacitor": "A film of wurtzite ZnO (0001), 8 cation planes thick, at the polar bulk's lattice, between Mo(110) electrodes", "model": "It's a periodic stack at 0 K, which starts as one domain with abrupt, coherent interfaces, though the search may move their outermost anions. One slab of the electrode joins the film's top to the next image's bottom, which shorts the capacitor. The cell's area is 45.1 Å², each plane has 5 of the film's cations, and the electrodes are strained onto it. Unless a change is named, the film starts stoichiometric, in whole bilayers. Polarisation is counted from the flat, layered form's, so it points to the metal-polar face.", "method": "Plane-wave PAW DFT in VASP 6.6.1 at 520 eV, with 4 irreducible k-points, Gaussian smearing of 0.15 eV and no spin. For each face the learned potential PET-MAD proposed structures, from a basin-hopping search of the registry and the outermost atoms' places, at one orientation of the electrode. Where it found several low ones, they were ranked by three DFT steps each, in a film of 6 cation planes whose middle was held as in the bulk. The whole stack's atoms and its third cell vector were then relaxed in r²SCAN+rVV10, with PET-MAD proposing the steps. Every other method is a single point on that structure. A barrier is the distance from the Fermi level to the film's band edge, extrapolated to its outermost cations along the straight line of the electrostatic potential at its middle's atoms, whose slope is the field. In a polar (001) fluorite that line is fitted with a tail from each face, which falls to 31% a plane, so its field is the one that the middle would have without the faces' distortions. r²SCAN+rVV10's edges are those of a crystal that repeats the film's middle, on a Γ-centred mesh and without spin–orbit coupling. Each other method's edges are those, moved by its difference from r²SCAN+rVV10 in the bulk. r²SCAN+rVV10, PBEsol, LDA and RPBE, whose gaps are too small, are each self-consistent in the whole stack. The values with HSE06's edges keep r²SCAN+rVV10's potential and Fermi level in the stack. The polarisation is the Berry phase of the crystal that repeats the middle, and the displacement field adds the electrons' response to the film's field, by PBEsol's optical permittivity. A layer's offset is null where it lacks a fifth or more of the bulk's anions. A contact is a pair within 1.2 times the sum of its covalent radii, and isn't a bond where anions lie between two metals.", "known_errors": "These ideal interfaces miss our marks against measured ones, which are rough, oxidised and full of defects. Our 52 barriers with HSE06's edges are a mean of 0.6 eV (28%) off, counting three that we couldn't calculate as wholly wrong, and their changes between electrodes 0.47 eV (94%), with 71% of signs right. In GaN the Fermi level always came out too near the valence band, by up to 1.2 eV. In our own tests, HSE06 in the whole stack differed from its edges alone by a mean of 0.15 eV, and by up to 0.7 (25%). An electrode twice as thick moved two stacks' barriers by up to 0.07 eV (3%), and Quantum ESPRESSO matched VASP's PBEsol barriers to a mean of 0.01 eV (under 1%). The barriers' changes on switching also miss our mark. Eight are a mean of 0.7 eV (130%) from measured ones, which is worse than guessing no change. SrRuO₃'s screening length on BaTiO₃ is 2.1 and 3.4 times two measured ones. An electrode twice as thick moved two stacks' changes by 0.05 eV (14 and 10%). Faces of nearly the same energy can have very different barriers, and the search can miss a lower one. Between HfO₂, Hf₀.₅Zr₀.₅O₂ and ZrO₂ on one electrode, beyond the usual shift between those films, 30% of the barriers differed by over 0.25 eV (14% of their mean), and the worst by 2.5 eV, which can reverse the change on switching. So such a difference may come from the face that was found, and not from the film or electrode.", "numerical_checks": "The relaxation took 5 DFT points, and left a largest force of 0.028 eV/Å. A single point with spin ended with no moment over 0.05 µB. A finer k-mesh moves PBEsol's barriers by up to 0.077 eV (10.9% of its gap), and the voltage across the film from 0.042 to 0.084 V (by 97%).", "doubts": ["Some of these results are doubtful; see the notes after them."], "the_film's_bulk": {"lattice": "stress-free", "atoms_in_its_cell": 4, "that_cell's_r²SCAN+rVV10_edges_A": [3.227, 3.227, 5.199], "angles_deg": [90.0, 90.0, 120.0], "gaps_eV": {"r²SCAN+rVV10": 1.19, "PBEsol": 0.71, "LDA": 0.76, "RPBE": 0.91, "HSE06": 2.55}, "the_polar_phase's_r²SCAN+rVV10_polarisation_across_the_film_uC_per_cm2": 85.2, "its_PBEsol_optical_permittivity": 4.97}, "the_electrodes": {"crystal": "bcc Mo", "face": "Mo(110)", "r²SCAN+rVV10_bulk_a_b_c_A": [3.14, 3.14, 3.14], "principal_strains_to_fit_the_film_percent": [4.9, 2.8], "atomic_planes": 5, "atoms_in_its_first_plane": {"Mo": 6}}, "on_switching": {"about": "The downward state is the upward one inverted. Each polarity has its own lowest interfaces, so these include any change in their bonding or registry, which a real electrode may not follow. The effective screening length is ε₀ times the barrier's change over the displacement field's, and is negative where that bonding outweighs the imperfect screening.", "either_electrode": {"electron_barrier_with_the_polarisation_pointing_away_less_towards_it_eV": {"r²SCAN+rVV10": -0.11, "PBEsol": -0.04, "LDA": -0.04, "RPBE": -0.06, "the_methods_agree_in_sign": "too close to tell", "PBEsol_on_a_finer_k-mesh": -0.08}, "r²SCAN+rVV10_effective_screening_length_A": -0.006}}, "polarised_upwards": {"outcome": "It stays polar, with 100% of the bulk's polarisation across its middle.", "between_the_outermost_cation_planes_A": 18.45, "upward_field_in_the_film_MV_per_cm": {"r²SCAN+rVV10": 0.6, "PBEsol": 0.2, "LDA": 0.2, "RPBE": 0.3}, "r²SCAN+rVV10_in_the_middle": {"upward_polarisation_of_its_structure_at_no_field_uC_per_cm2": 85.6, "upward_displacement_field_uC_per_cm2": 85.9, "strain_across_the_film_percent": 0.1}, "r²SCAN+rVV10_cation_planes_from_the_bottom": {"height_A": [0.0, 2.59, 5.19, 7.79, 10.39, 12.99, 15.58, 18.45], "cations'_offset_above_their_layer's_anions_A": [0.97, 0.65, 0.64, 0.63, 0.63, 0.62, 0.61, 0.12], "that_offset_in_the_bulk_A": [0.63, 0.63, 0.63, 0.63, 0.63, 0.63, 0.63, 0.63], "states_at_the_Fermi_level_per_eV_and_cation": [0.048, 0.012, 0.015, 0.015, 0.013, 0.009, 0.013, 0.067], "cations'_mean_Bader_charge_e": [0.95, 1.26, 1.26, 1.26, 1.26, 1.26, 1.19, 0.62]}, "r²SCAN+rVV10_interfaces": {"bottom": {"outermost_cations_to_the_electrode's_first_plane_A": 2.45, "that_plane's_buckling_A": 0.24, "outermost_non-metals'_heights_beyond_those_cations_A": {"O": [0.46, 0.47, 0.73, 0.75, 2.45]}, "contacts_from_the_film_to_the_electrode": [{"pair": "O–Mo", "per_nm2": 24.4, "shortest_and_mean_A": [2.03, 2.18]}, {"pair": "Zn–Mo", "per_nm2": 24.4, "shortest_and_mean_A": [2.66, 2.89]}], "this_face_has_reacted": "The electrode took 1 of the film's O in each cell, against 5 of its cations in a plane.", "Bader_charge_of_the_electrode's_nearer_half_e_per_nm2": 6.23, "outermost_non-metals'_mean_Bader_charges_e": {"O": -1.2}, "search": "PET-MAD relaxed 192 structures, and DFT tried 4. In J/m² over the chosen one they had 0.00, 0.04, 0.01, 0.15 in r²SCAN+rVV10, roughly, and 0.00, 0.02, 0.03, 0.08 on PET-MAD."}, "top": {"outermost_cations_to_the_electrode's_first_plane_A": 2.34, "that_plane's_buckling_A": 0.1, "outermost_non-metals'_heights_beyond_those_cations_A": {"O": [-0.93, -0.92, -0.88, 1.01, 1.15]}, "contacts_from_the_film_to_the_electrode": [{"pair": "O–Mo", "per_nm2": 13.3, "shortest_and_mean_A": [2.05, 2.12]}, {"pair": "Zn–Mo", "per_nm2": 31.0, "shortest_and_mean_A": [2.67, 2.89]}], "the_film_is_reconstructed_here": "Its last bilayer has flipped over, with O outside its cations, and its outermost cations lie up to 1.5 Å from the bulk's sites.", "this_face_has_reacted": "The electrode took 2 of the film's O in each cell, against 5 of its cations in a plane.", "Bader_charge_of_the_electrode's_nearer_half_e_per_nm2": 4.12, "outermost_non-metals'_mean_Bader_charges_e": {"O": -1.2}, "search": "PET-MAD relaxed 192 structures, and DFT tried 4. In J/m² over the chosen one they had 0.06, 0.00, 0.11, 0.17 in r²SCAN+rVV10, roughly, and -0.00, 0.00, 0.01, 0.08 on PET-MAD."}}, "r²SCAN+rVV10_structure": {"formula": "O40Zn40Mo30", "cell_A": [[0.0, 5.59, 0.0], [-8.068, 2.795, 0.0], [0.011, 1.199, 31.783]], "only_these_atoms_are_printed": "those from 0.7 Å inside the outermost cations' planes to 3.7 Å outside", "atoms_x_y_z_A": "Mo -0.15 3.36 -2.58; Mo -0.32 0.82 -2.49; O -6.89 7.80 -2.45; Mo -2.65 5.13 -2.45; Mo -2.84 2.50 -2.44; Mo -5.60 4.32 -2.40; Mo -5.17 6.71 -2.33; O -1.59 0.76 -0.75; O -3.08 3.81 -0.73; O -6.46 3.78 -0.47; O -0.04 3.66 -0.46; Zn -3.70 5.86 -0.12; Zn -4.83 2.64 -0.09; Zn -6.31 5.73 -0.01; Zn -1.62 2.69 0.08; Zn -8.02 8.31 0.15; Zn -7.40 6.30 17.97; Zn -6.59 3.89 18.33; Zn -1.39 5.87 18.62; Zn -3.80 1.88 18.66; Zn -3.97 4.62 18.70; O -0.87 3.23 19.46; O -6.36 6.97 19.60; Mo -0.19 1.63 20.75; Mo -2.64 3.44 20.76; Mo -5.56 5.38 20.77; Mo -0.03 4.52 20.82; Mo -5.46 2.75 20.83; Mo -2.81 6.24 20.85"}}, "notes_on_the_results": {"doubts": ["In this stack, the bottom face reacted in the search and isn't abrupt, as the electrode took 1 of the film's O in each cell, against 5 of its cations in a plane.", "In this stack, the top face reacted in the search and isn't abrupt, as the electrode took 2 of the film's O in each cell, against 5 of its cations in a plane.", "In this stack, in r²SCAN+rVV10 a band edge at a face is past the Fermi level, so carriers have spilled into the film and fill its middle. "]}, "run_times": ["r²SCAN+rVV10 relaxation of the film's bulk crystal in VASP (4 atoms): 208 s on 32 vCPUs (AMD EPYC).", "r²SCAN+rVV10, PBEsol, LDA, RPBE, TASK band edges of the film's bulk crystal in VASP (4 atoms): 60 s on 32 vCPUs (AMD EPYC).", "HSE06 band edges of the film's bulk crystal in VASP (4 atoms): 144 s on 32 vCPUs (AMD EPYC).", "r²SCAN+rVV10 Berry phases and PBEsol optical permittivity of the film's bulk crystal in VASP (4 atoms): 251 s on 32 vCPUs (AMD EPYC).", "r²SCAN+rVV10 relaxation of an electrode's bulk crystal in VASP (2 atoms): 164 s on 16 vCPUs (AMD EPYC).", "search for an interface's structure with the learned potential PET-MAD, 2 runs (70 atoms): 268 to 385 s each on 32 vCPUs (AMD EPYC).", "first relaxation of a capacitor with the learned potential PET-MAD, 8 runs (90 to 110 atoms): 15 to 24 s each on 8 vCPUs (AMD EPYC, Intel Xeon).", "r²SCAN+rVV10 relaxation of a capacitor in VASP, with steps from PET-MAD, 8 runs (90 to 110 atoms): 1,997 to 4,088 s each on 32 vCPUs (AMD EPYC, Intel Xeon).", "r²SCAN+rVV10 single point of a capacitor in VASP, with Bader charges by critic2 (110 atoms): 1,274 s on 32 vCPUs (AMD EPYC).", "PBEsol, LDA, RPBE single points of a capacitor in VASP (110 atoms): 1,358 s on 32 vCPUs (AMD EPYC).", "PBEsol single point of a capacitor in VASP (110 atoms): 1,046 s on 32 vCPUs (Intel Xeon).", "r²SCAN+rVV10 single point of a capacitor with spin in VASP (110 atoms): 2,491 s on 32 vCPUs (AMD EPYC).", "r²SCAN+rVV10 band edges and Berry phase of a crystal that repeats the film's middle in VASP (4 atoms): 43 s on 32 vCPUs (AMD EPYC)."]}